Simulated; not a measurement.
{"formula": "Al", "space_group": "P6_3/mmc", "property": "dilute substitutional solute", "of": {"solute": "Si"}, "method": {"name": "r²SCAN supercell, relaxed in a fixed cell and corrected for its strain", "program": "dft", "known_error": "In pure non-magnetic metals, plain r²SCAN missed 22 measured heats of solution by 0.13 eV on average and up to 0.5, 32 changes of volume by 0.6 Å³ and up to 3.8, with transition metals' the worst, and 18 bindings with a vacancy by 0.07 eV and up to 0.2, and all three heats at saturation were 0.3 to 0.7 eV too high."}, "notes": ["One atom of Si took the place of one of Al in a supercell of 48 atoms that repeats every 9.3 Å, and the atoms were relaxed in the fixed cell."], "caution": "The crystal's structure or ground state is in some doubt; see the notes after the results.", "values": {"replaces": "Al", "heat_of_solution_from_its_element_eV": 0.58, "the_same_with_the_replaced_atom_put_in_its_reference_form_eV": 0.54, "heat_of_solution_at_saturation_eV": null, "change_of_volume_Å3_per_solute_atom": -2.5, "strongest_binding_with_a_neighbouring_vacancy_eV": 0.05}, "structure": {"cell": {"a": 2.818, "c": 4.658}, "sites": [["Al", "2c", "1/3", "2/3", 0.25]], "relaxed_in": "r²SCAN", "starting_structure": "a calculated one from the Materials Cloud three-dimensional crystals database, as copied in the data set Massive Atomic Diversity"}, "ground_state": {"method": "r²SCAN", "program": "dft", "energy_above_hull_meV_per_atom": 39, "magnetic_order": "none"}, "notes_on_the_results": {"notes": ["Its heat of solution is 0.58 eV, counted from Si (space group Fd-3m). None of the compounds of Si that were calculated would form first, so the heat at saturation is the same. The higher the heat at saturation, the less dissolves. The host lies 39 meV per atom above the reference form of its element. The replaced atom is counted as joining the host itself, but the solute's chemical potential at saturation is the one beside that form, so where a compound sets it, that heat is lower than it would be beside the host. The heat at saturation isn't settled for this form of the host, and is only for information.", "Relaxing moves the nearest atoms: 12 Al by 0.02 Å inwards. The Si stays on the site, and as nearest neighbours has 12 Al at 2.81 Å. By the cell's stress and the host's bulk modulus, each atom of Si would shrink the crystal by 2.5 Å³, or 16% of a mean atom's volume. This state has no moments, and no run started with one on the solute.", "Its binding energy with a vacancy of Al at 2.84 Å is 0.05 eV, so they attract. There the Si moves 0.04 Å towards the empty site. With other neighbours it is 0.05 eV for Al at 2.82 Å. Each is counted from the solute and the vacancy in cells of their own, with every cell corrected for its strain.", "No site between the atoms was calculated. Each cell was relaxed again after the Si, or a lone vacancy's neighbour, had been pushed 0.3 Å off its place, so that no symmetry could hold it. That gained no more than 0.02 eV. A lower form may still have been missed. Zero-point motion and the entropy of vibrations are left out.", "The remaining notes are on the crystal's structure and ground state.", "Another structure of this formula, a measured one (COD 9012002) in space group Fm-3m, lies 38 meV per atom below the crystal."]}, "run_times": {"this_property": ["Choice of a supercell: 3 s on 16 vCPUs (AMD EPYC).", "r²SCAN single point, 3 runs (2 atoms, 6,048 k-points): 6 s each on 4 vCPUs (AMD EPYC), summing to 18 s.", "r²SCAN single point, 4 runs (252 k-points): from 29 s (48 atoms) to 74 s (47 atoms) on 16 vCPUs (AMD EPYC), summing to 3.5 min.", "r²SCAN relaxation in a fixed cell, 12 runs (3×3×3 k-mesh): from 11 s (47 atoms, 4 steps) to 33 s (47 atoms, 5 steps) on 16 vCPUs (AMD EPYC), summing to 4.3 min.", "Together these used 2.1 vCPU-hours.", "Its runs, timed or not, include those on the perfect crystal, but not any shared ones behind its elements' energies and its competing phases."]}}